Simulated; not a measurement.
{"formula": "Mn2Ga2S5", "space_group": "P-3m1", "property": "lattice thermal conductivity", "of": {"temperature_K": 600}, "method": {"name": "the phonons' Boltzmann equation with three-phonon, four-phonon and isotope scattering but none by spins, and wave-like tunnelling between branches, on forces from r²SCAN+rVV10", "program": "The DFT code, phono3py 4.13 and FourPhonon 1.3, with our own scripts for the force constants", "known_error": "In our tests near 300 K, some in PBEsol, crystals that were too anharmonic for this method or had imaginary modes came out at 0.3 to 4 times the measured value."}, "notes": ["The crystal is taken as perfectly ordered, and any mixing of its elements on one kind of site, as in a solid solution, would usually lower the conductivity, and greatly if their masses differ widely.", "An element's sites are numbered in the order in which the structure lists them.", "Wavevectors q are in the reciprocal axes of the conventional cell.", "The remaining notes are on the crystal's structure and ground state.", "Without a U, the gap in r²SCAN+rVV10 of a compound with moments on an open d shell can be several times too narrow.", "r²SCAN+rVV10 can choose the wrong magnetic order, or give one to a crystal that really has none."], "caution": "Some of these results are doubtful; see the notes after them.", "values": {"conductivity_W_per_m_K": null}, "structure": {"cell": {"a": 3.671, "c": 15.217}, "sites": [["Mn", "2d", "1/3", "2/3", 0.0985], ["Ga", "2d", "1/3", "2/3", 0.6698], ["S", "1a", 0, 0, 0], ["S", "2d", "1/3", "2/3", 0.3958], ["S", "2d", "1/3", "2/3", 0.8136]], "relaxed_in": "r²SCAN+rVV10", "starting_structure": "a calculated one from the Materials Project"}, "ground_state": {"method": "r²SCAN+rVV10", "program": "dft", "energy_above_hull_meV_per_atom": 14, "magnetic_order": "antiferromagnetic"}, "notes_on_the_results": {"notes": ["The conductivity isn't settled, since at 600 K the calculated widths of its phonons are on average 8.0% of their frequencies, and we trust this perturbation theory only up to 8%. The fitted force constants give no imaginary phonon.", "The solution itself came to 2.21 W/(m K), as a mean over directions. That and the figures below may be far off, and count as no values. In our tests, crystals that were too anharmonic mostly came out at 0.4 to 0.9 times their measured conductivities, but CuI at 4 times. The force constants were fitted to the forces in 52 randomly displaced supercells, with Born charges found by perturbation theory with PBEsol+U, on the crystal as relaxed in that, with a U of 3.9 eV on Mn.", "By direction, the solution came to 2.96 W/(m K) in the plane of a and b, and 0.71 along c. The lowest isn't settled, since much of it is tunnelling between modes, which this method overestimates across weakly bound layers or chains.", "The forces are those of the antiferromagnetic state that was calculated, at 0 K. Its spins then have less symmetry than the crystal, so the fit averages the force constants over their domains, and misses the harmonic forces by 2.8%. Heat that the spins carry is left out, and so is their scattering of phonons. That scattering would lower the lattice's part, above all where the spins are disordered. In our test at 300 K, MnF₂, MnO and MnTe, and NiO and Fe₂O₃ with a U, came out at 0.7 to 1.4 times their measured conductivities, but Cr₂O₃ at 3.4 times.", "The heat capacity is 2.05 MJ/(m³ K). In displacements as large as classical thermal motion's, the cubic forces are 28% of the harmonic ones. The strongest bonds set that figure, which says little of a loosely held atom. Over all the modes, most of which carry little heat, the phonons' widths are on average 8.0% of their frequencies. Four-phonon collisions make 22% of the scattering of those that carry the heat.", "Half of the heat is carried by phonons below 52 cm⁻¹, and nine tenths below 126, in a spectrum that reaches 444 and whose widest gap runs from 343 to 397. Half is carried by free paths of over 13 nm, in modes that hold 0.92% of the heat capacity. Half is carried by phonons that are faster than 2.5 km/s, and half by those that live longer than 3.9 ps. These medians follow whichever modes still carry the heat, so more scattering can raise them.", "By frequency, in steps of 20 cm⁻¹ from zero, the shares of the heat are 9, 36, 10, 9, 8, 15, 6, 1, 0 and 1%, with 5% above 200. By branch, counted from the lowest at each wavevector, the first 6 carry 17, 17, 20, 5, 4 and 7%, and the other 21 together 31%.", "These are the 8 modes with the largest shares of the heat on this mesh of 867 wavevectors, each with its number of equivalent wavevectors, its frequency, speed and lifetime, and their joint share: branch 3 at q = (1/17, 0, 0), ×6, 34 cm⁻¹, 5.2 km/s, 25 ps, 8.9%; branch 3 at q = (1/17, 0, 1/3), ×6, 36 cm⁻¹, 3.9 km/s, 19 ps, 4.1%; branch 3 at q = (0, 1/17, 1/3), ×6, 36 cm⁻¹, 4.0 km/s, 17 ps, 3.8%; branch 1 at q = (1/17, 0, 0), ×6, 14 cm⁻¹, 2.5 km/s, 42 ps, 3.6%; branch 2 at q = (1/17, 0, 0), ×6, 18 cm⁻¹, 2.9 km/s, 28 ps, 3.0%; branch 2 at q = (0, 1/17, 1/3), ×6, 25 cm⁻¹, 2.1 km/s, 46 ps, 2.9%; branch 1 at q = (0, 1/17, 1/3), ×6, 23 cm⁻¹, 2.4 km/s, 34 ps, 2.8%; branch 2 at q = (1/17, 0, 1/3), ×6, 25 cm⁻¹, 2.2 km/s, 34 ps, 2.2%. The modes nearest Γ also stand for the longer waves that the mesh misses, so their shares, and those of the lowest frequencies, depend on the mesh. The four-phonon rates are sampled at random, so the lifetime and share of a mode that is scattered mostly that way can be far off.", "It would be 29% higher without four-phonon scattering, the same with one isotope of each element, and 1% lower by relaxation times, which treat every collision as resisting the flow. Tunnelling between modes gives 10% of it, or 0.22 W/(m K), which is left out of the shares of the heat above. Our own correction for the longest sound waves, which phono3py's mesh samples poorly, gives 12% of the conductivity. In grains of 100 nm, whose walls scatter every phonon, it is 1.70 W/(m K), or 77% as much. Of the heat in those grains, tunnelling aside, half is carried below 72 cm⁻¹ and nine tenths below 136, and the lowest three branches carry 42%. Tunnelling isn't calculated again for the mean values without four-phonon scattering, with one isotope of each element and in grains, but is held at 0.22 W/(m K).", "By the fitted force constants, the lowest optical mode at Γ is 40 cm⁻¹, moving the atoms mostly perpendicular to c, with 66% of its kinetic energy on Ga and 31% on S (27% on S2); and the lowest mode of the waves that double the cell, at A, is 16 cm⁻¹, moving the atoms mostly perpendicular to c, with 40% of its kinetic energy on S (18% on S3 and 12% on S2), 33% on Mn and 27% on Ga. Under 40 cm⁻¹ the fit can be off by tens of cm⁻¹, and can hide a weak instability.", "At 600 K its phonons are strongly damped. Heat then also shifts their frequencies, which is left out, and can change the value by a third or more.", "A separate calculation of its harmonic spectrum, by frozen waves, found no imaginary mode at its own wavevectors.", "The remaining notes are on the crystal's structure and ground state.", "In its magnetic order, a distortion shifts atoms by up to 0.03 Å, which is averaged out in the structure that is given."]}, "run_times": {"this_property": ["Drawing of randomly displaced supercells: 1 s on 4 vCPUs (Intel Xeon).", "r²SCAN+rVV10 single point, 56 runs (spin-polarised): from 17 s (54 atoms, 6 k-points) to 1.9 min (90 atoms, 16 k-points) on 16 vCPUs (AMD EPYC), summing to 34 min.", "PBEsol+U single point (18 atoms, 36 k-points, spin-polarised): 9 s on 4 vCPUs (AMD EPYC).", "PBEsol+U single point (18 atoms, 120 k-points, spin-polarised): 10 s on 16 vCPUs (AMD EPYC).", "PBEsol+U relaxation, 2 runs (18 atoms, spin-polarised): 12 s (100 k-points, 2 steps) and 17 s (64 k-points, 7 steps) on 16 vCPUs (AMD EPYC).", "PBEsol+U single point with band energies, 2 runs (18 atoms, 100 k-points, spin-polarised): 13 s (bands at 21 k-points) and 31 s (bands at 147 k-points) on 16 vCPUs (AMD EPYC).", "PBEsol+U DFPT permittivity and Born charges with their ground state (18 atoms, 100 k-points, 512-point k-mesh for the field's response in a reduced basis, spin-polarised): 5.4 min on 32 vCPUs (AMD EPYC).", "phono3py and FourPhonon, phonon Boltzmann transport with three-phonon scattering and randomly sampled four-phonon processes, after a fit of force constants to given forces (9 atoms, 867 three-phonon q-points): 3.0 min on 16 vCPUs (AMD EPYC).", "Together these used 13 vCPU-hours."]}}